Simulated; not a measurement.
{"formula": "Bi2Se3", "space_group": "R-3m", "property": "refractive index and optical absorption", "method": {"name": "r²SCAN with spin–orbit coupling, by independent particles, without excitons, local fields or phonons", "program": "dft"}, "notes": ["Optical spectrum by independent particles, in the DFT code with r²SCAN and spin–orbit coupling, on the structure that r²SCAN+rVV10 relaxed, without excitons, local fields or phonons. Each transition is smeared by 0.1 eV, which limits how well an onset is placed.", "The remaining notes are on the crystal's structure and ground state.", "Without spin–orbit coupling, the gap in r²SCAN+rVV10 of a compound of Pb, Bi or Po can be far wider than the real one, as it is in PbTe and Bi₂Te₃.", "With spin–orbit coupling a gap in r²SCAN+rVV10 is usually too narrow, so it needn't be nearer the real one than the gap without."], "caution": "Some of these results are doubtful; see the notes after them.", "structure": {"cell": {"a": 4.144, "c": 29.347}, "sites": [["Bi", "6c", 0, 0, 0.3992], ["Se", "3a", 0, 0, 0], ["Se", "6c", 0, 0, 0.2145]], "relaxed_in": "r²SCAN+rVV10", "starting_structure": "a measured one from the Crystallography Open Database"}, "values": {"refractive_index_at_589_nm": null, "onset_of_direct_absorption_at_1_per_μm_eV": null}, "measured": ["The measured band gap is 0.2 eV, at 1.6 K, by Landau-level spectroscopy, on a film, taken here to be of the form with space group R-3m (Orlita et al., arXiv:1504.02791, 2015).", "The measured electronic permittivity is 29, in the basal plane (quoted by Richter et al., Physica Status Solidi B, 1977).", "A measured gap includes the effects of vibrations and of spin–orbit coupling, which usually narrow it, and an optical one is lower again by the exciton's binding. Where the gap is indirect, a value that isn't said to be direct or indirect may be the lowest direct gap."], "ground_state": {"method": "r²SCAN+rVV10", "program": "dft", "energy_above_hull_meV_per_atom": 0, "magnetic_order": "none"}, "notes_on_the_results": {"notes": ["Since the spectrum couldn't be moved to HSE06's gap, none of the figures in these notes is given as a value.", "The coupling has inverted r²SCAN's bands, as their symmetry shows, so the gap has closed and opened again. A shift would move such a gap the wrong way. So the spectrum isn't moved to HSE06's gap. r²SCAN's least direct gap is 0.02 eV with the coupling and 0.64 without, and its band gap 0.02 and 0.64.", "Averaged over polarisations, absorption reaches 1 per μm (10⁴ cm⁻¹) at 0.04 eV, which is 0.03 eV above the band gap of 0.02 eV, and 10 per μm at 1.17 eV. At 589 nm (2.10 eV) it is 63 per μm.", "The polarisations' onsets lie close together: their spread, from where one reaches 1 per μm to where all do, is 0.02 eV.", "Up to 7 eV, the mean ε₂ has peaks of 20 at 0.1 eV and 29 at 2.2 eV.", "With the ions held, the mean permittivity is 85.61 in the static limit, for a long-wave index of 9.25 and a birefringence of 3.146. At 589 nm the mean refractive index is 4.88 (4.67 across c and 5.33 along c), with a birefringence of 0.653. That photon's energy lies above the direct gap, so the index there is the real part of a complex one, and can change fast with the wavelength. The mean index doesn't rise from 656 nm to 486, where it is 5.53 and 3.81, so it has no Abbe number.", "Sunlight (AM1.5G) offers 69.0 mA/cm² above the band gap of 0.02 eV, of which a film 500 nm thick on a mirror, with no reflection at its front, absorbs 67.6. With only the radiative loss of a perfect absorber with that gap, the film's efficiency would be 0.1%.", "Without the coupling, by the same functional and shift, absorption would reach 1 per μm at 1.11 eV, which is 0.47 eV above its band gap of 0.64 eV; at 589 nm the absorption would be 29 per μm and the index 5.68; the film's efficiency would be 15.8%.", "Local fields would lower the index and the absorption most for light polarised perpendicular to its layers. With the coupling the unshifted direct gap is under 0.15 eV. In this sum one k-point at so narrow a gap stands for its whole cell of the mesh, or is missed, so the absorption near the edge and the permittivity can be out several times over."], "on_the_method": {"known_error": "Our tests don't cover a spectrum that fails its checks."}}, "run_times": {"this_property": ["r²SCAN single point, 2 runs (5 atoms): 3 s (100 k-points) and 5 s (338 k-points) on 4 vCPUs (Intel Xeon).", "r²SCAN single point with band energies, 2 runs (5 atoms, 200 k-points): 5 s (bands at 7 k-points) and 8 s (bands at 104 k-points) on 4 vCPUs (Intel Xeon).", "HSE06 single point with band energies (5 atoms, 121 k-points, bands at 4 k-points): 2.9 min on 16 vCPUs (Intel Xeon).", "r²SCAN+SOC single point with band energies (5 atoms, 121 k-points, with a search for the band edges): 27 s on 16 vCPUs (Intel Xeon).", "r²SCAN+SOC ground state and band symmetries (5 atoms, 6×6×6 k-mesh): 20 s on 16 vCPUs (Intel Xeon).", "r²SCAN+SOC single point with independent-particle optics (5 atoms, 512 k-points, 4,096-point k-mesh for the optics, 54 empty bands): 13 min on 16 vCPUs (Intel Xeon).", "r²SCAN single point with independent-particle optics (5 atoms, 512 k-points, 4,096-point k-mesh for the optics, 27 empty bands): 34 s on 16 vCPUs (Intel Xeon).", "r²SCAN single point with independent-particle optics (5 atoms, 338 k-points, 27 empty bands): 13 min on 4 vCPUs (Intel Xeon).", "Together these used 5.6 vCPU-hours."]}}